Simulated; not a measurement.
{"formula": "Y6MoO12", "space_group": "R-3", "property": "surface energy and band edges", "of": {"face": "(2 1 -3 4)", "termination": "Y6MoO12, with Y6MoO12 at 1.88 Å beneath it as cut"}, "method": {"name": "r²SCAN on a slab, with HSE06 for the band edges that are marked so", "program": "dft", "known_error": "In our tests on ten faces, ionisation energies were on average 0.4 eV off in HSE06 and 0.8 in r²SCAN, and up to 1.1 and 1.7 too low (MgO), and seven faces' affinities 0.3 and 0.4 eV off on average, and up to 0.9 and 1.2; the surface energy is untested."}, "notes": ["The band edges are the crystal's own, and leave out the face's states in the gap.", "The cut breaks 16.2 Y–O (2.18 to 2.67 Å) and 1.5 Mo–O (1.93 Å) bonds per nm², for the two new faces together.", "The slab is bare and stoichiometric. A learned potential (PET-OMat) chose its cut and starting positions, from which r²SCAN relaxed it, with its middle held. A reconstruction may have been missed.", "The remaining notes are on the crystal's structure and ground state.", "The gap in r²SCAN is typically 20 to 30% too narrow, by our tests."], "values": {"surface_energy_J_per_m2": 1.25, "ionisation_energy_eV": 5.65, "electron_affinity_eV": 3.02, "ionisation_energy_hse06_eV": 6.37, "electron_affinity_hse06_eV": 2.72, "gap_at_face_eV": 1.73, "filled_surface_states_above_valence_top_eV": 0.9, "tensile_surface_stress_averaged_over_directions_N_per_m": 0.4, "outer_atoms_move_out_from_slab_middle_A": {"O": {"least": -0.2, "greatest": 0.14}, "Y": {"least": -0.36, "greatest": 0.07}, "Mo": -0.36}}, "structure": {"cell": {"a": 9.75, "c": 9.326}, "sites": [["Y", "18f", 0.0424, 0.2551, 0.6439], ["Mo", "3a", 0, 0, 0], ["O", "18f", 0.032, 0.2235, 0.4003], ["O", "18f", 0.0382, 0.1828, 0.888]], "relaxed_in": "r²SCAN", "starting_structure": "a calculated one from the Materials Cloud three-dimensional crystals database, as copied in the data set Massive Atomic Diversity", "slab": {"atoms": 171, "thickness_A": 16.9, "surface_cell": {"a": 6.43, "b": 21.23, "gamma": 95.2}}}, "ground_state": {"method": "r²SCAN", "program": "dft", "energy_above_hull_meV_per_atom": 0, "magnetic_order": "none"}, "run_times": {"this_property": ["The learned potential PET-OMat, first guess at the structure, which DFT may not use (19 atoms): 11 s on 4 vCPUs (AMD EPYC).", "The learned potential PET-OMat, screening and relaxations of candidate slabs, 3 runs (at most 128 atoms): from 2.1 min (1 face) to 8.1 min (15 faces) on 16 vCPUs (AMD EPYC), summing to 13 min.", "r²SCAN relaxation in a fixed cell, 6 runs (cell with vacuum): from 64 s (76 atoms, 4 k-points, 6 steps) to 36 min (171 atoms, 3 k-points, 8 steps) on 16 vCPUs, summing to 63 min.", "r²SCAN single point, 9 runs (cell with vacuum): from 14 s (76 atoms, 4 k-points) to 3.3 min (171 atoms, 4 k-points) on 16 vCPUs, summing to 12 min.", "r²SCAN single point, 3 runs (19 atoms): from 9 s (52 k-points) to 22 s (72 k-points) on 4 vCPUs (AMD EPYC), summing to 41 s.", "r²SCAN single point with band energies, 3 runs (cell with vacuum): from 1.7 min (114 atoms, 9 k-points, bands at 6 k-points) to 11 min (171 atoms, 4 k-points, bands at 11 k-points) on 16 vCPUs, summing to 19 min.", "r²SCAN single point with band energies (19 atoms, 54 k-points, bands at 1 k-point): 11 s on 4 vCPUs (Intel Xeon).", "HSE06 single point with band energies (19 atoms, 54 k-points, bands at 4 k-points): 1.7 min on 16 vCPUs (AMD EPYC).", "HSE06 single point, 2 runs (4 k-points, cell with vacuum): 7.0 min (57 atoms) and 11 min (76 atoms) on 16 vCPUs (AMD EPYC).", "HSE06 single point (114 atoms, 2 k-points, cell with vacuum): 17 min on 32 vCPUs (AMD EPYC).", "Together these used 43 vCPU-hours.", "These runs were for 3 cuts of its faces together."]}}